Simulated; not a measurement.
{"material": "amorphous SiO₂/largely crystalline HfO₂ with an oxide layer of 50% Dy and 50% Ga", "family": "dipole layers between amorphous silica and largely crystalline hafnia", "design": {"dopant": "Ga", "codopant": "Dy", "share": 50}, "added_cations_1e14_per_cm2": {"Dy": 3.63, "Ga": 3.63}, "method": "Learned potentials made this structure. NEP89 quenched the two films, and PET-MAD relaxed them, and then, with every mass set to 25 u, melted the middle of the stack at 5000 K, held it at 3200 K for 4.5 ps, cooled it to 1400 K in 9 ps and then to 100 K, and relaxed it. r²SCAN in our DFT code at 500 eV (PAW, Γ point, dipole correction) then relaxed it for up to 12 steps, towards 0.12 eV/Å. Atoms tagged 0 stayed where the potentials put them, and those tagged 2 moved as one body. The undoped stacks' and crystalline oxides' values were calculated beforehand in our DFT code, with the same PAW files. A threshold shift is the vacuum step of a blank, which is the same stack with a layer of HfO₂, less this stack's. The learned potential is poor for open 4f shells, so it melted Y in place of Dy, and only the DFT relaxation tells the two apart. There Dy is trivalent, with its 4f electrons held in the core, so their levels are left out of the gap.", "check_against_measurements": "This method missed its check: for six elements, differences between mean shifts were 0.32 V off, where 0.25 was allowed and predicting no change gives 0.44. That supports a large change's direction, and not its size. The other quantities are unchecked. Measured with Dy alone, in other stacks: about −0.25 V from a 1 nm cap, of which an unknown share reached the interface (Van Elshocht et al., Journal of Vacuum Science and Technology B 27, 209, 2009). No measured shift was compared for Ga.", "limits": "There is no silicon channel, gate metal or fixed charge, and the layer was put at the interface by hand. The potentials have no explicit long-range electrostatics. PET-MAD's energies favour large dipoles more than r²SCAN's do, so it probably exaggerates differences between layers. The slab's free faces can set its gap. The melt's height is fixed by an assumed volume for each oxide, which the added thickness mostly repeats.", "note": "This is one small glass. Its step scatters from glass to glass by 0.6 to 1.2 V, depending on the layer, so only the mean of many is a prediction. A state's shares are as our DFT code divides it among the atoms, and another division would give other shares.", "caution": "Some of these results are doubtful; see the notes after them.", "zero_of_the_shifts": "The blank only adds HfO₂ to HfO₂, which should shift nothing, yet its vacuum step lies 0.26 ± 0.05 V from that of the stack with no layer, for an unknown cause. So the zero of these shifts is unsure by about that much, and those from the blank were mostly more negative than the measured ones. This layer's mean shift is negative from the blank and positive from the stack with no layer, so the calculation doesn't show which way it moves a threshold.", "threshold_shift_of_all_cells_V": {"mean": -0.204, "standard_error": 0.069, "cells": 127, "mean_from_the_stack_with_no_layer": 0.061}, "r2SCAN": {"vacuum_step_hafnia_less_silica_eV": -2.579, "slab_gap_eV": 2.755, "highest_filled_state_shares": {"O": 0.95, "Si": 0.04, "Hf": 0.0, "Ga": 0.0, "Dy": 0.01}, "lowest_empty_state_shares": {"O": 0.46, "Si": 0.0, "Hf": 0.54, "Ga": 0.0, "Dy": 0.0}, "threshold_shift_V": 1.059, "largest_force_left_eV_per_angstrom": 0.102, "dopants": {"Dy": {"effective_coordination_number": 5.33, "oxygen_bond_angstrom": 2.261, "share_of_its_oxygens_on_Si": 0.43, "share_of_its_oxygens_on_Hf": 0.62}, "Ga": {"effective_coordination_number": 3.9, "oxygen_bond_angstrom": 1.854, "share_of_its_oxygens_on_Si": 0.57, "share_of_its_oxygens_on_Hf": 0.36}}, "Si_O_Si_bridges": 39, "oxygens_on_one_Si": 18, "O_O_bonds": 0}, "structure_from_the_learned_potentials": {"cell_angstrom": [10.5, 10.5, 29.0], "elements": "O Si O Si O O O Si O O Si Si O O Si Si O Si O Si O O O O O O Si O O Si Si O Si O O O O O O O O O Si O Si Si Si Si O O O O O O O O Si Si O O O O Si Si O O Si O O O O Si O O Hf O Hf O O O O O O O Hf Hf O Hf O O O O O O O O O O O Hf O Hf O O O Hf Hf O Hf O Hf O O O O Hf O O O O O Hf Hf Hf O Hf O Hf O O O O O Hf Hf O Hf Hf Hf O Hf O Hf O Ga Ga Dy O Dy O O O O O O Dy Ga Ga Dy O O O O O", "tags": "10011010111001110001011000111001110010000001100101111000100010110011111012112111111111122212211122222221211122212221212122211111222121122221112211111111111111111111", "positions_angstrom": [[7.42, 9.935, 10.686], [8.084, 5.656, 6.615], [2.458, 1.23, 7.812], [4.487, 9.203, 15.141], [4.173, 6.158, 9.919], [4.621, 7.228, 5.52], [2.394, 3.044, 9.888], [8.967, 0.831, 7.2], [6.074, 4.57, 14.084], [5.867, 8.046, 10.506], [2.411, 1.865, 11.025], [7.81, 8.662, 6.817], [7.625, 8.585, 8.45], [8.53, 6.765, 10.678], [5.006, 6.838, 11.114], [6.599, 9.195, 9.569], [8.011, 5.58, 8.244], [2.859, 3.557, 5.782], [8.404, 7.239, 6.288], [9.185, 3.654, 11.701], [5.014, 1.647, 7.258], [1.135, 8.802, 15.666], [9.976, 4.521, 12.798], [6.356, 9.006, 6.185], [0.539, 3.223, 7.98], [4.599, 8.04, 7.984], [5.304, 1.797, 11.272], [1.692, 7.286, 10.768], [7.596, 3.633, 12.111], [5.016, 5.669, 5.934], [3.93, 6.607, 8.41], [9.924, 9.955, 11.069], [1.22, 7.382, 9.236], [6.016, 5.734, 11.694], [9.648, 1.973, 6.251], [4.716, 5.544, 7.512], [3.868, 1.15, 10.948], [10.43, 6.488, 8.968], [6.643, 5.344, 5.85], [5.637, 10.237, 8.773], [2.336, 6.854, 8.168], [2.965, 3.714, 7.394], [6.07, 1.26, 8.405], [9.61, 2.065, 11.803], [6.25, 4.391, 12.503], [10.417, 3.417, 6.461], [4.815, 8.59, 6.454], [0.048, 7.69, 16.157], [9.85, 0.458, 8.494], [1.337, 0.824, 10.376], [8.559, 10.473, 13.244], [2.3, 2.456, 12.528], [4.998, 3.322, 12.087], [3.967, 4.629, 5.187], [7.546, 1.38, 7.758], [0.984, 8.976, 9.059], [9.824, 0.547, 12.349], [3.644, 0.997, 6.669], [3.87, 9.921, 6.239], [9.304, 4.615, 6.23], [5.996, 0.99, 12.434], [1.226, 3.705, 5.479], [9.045, 5.792, 9.533], [2.356, 6.729, 12.116], [8.76, 9.914, 6.412], [3.258, 1.998, 5.423], [0.274, 10.303, 9.677], [2.275, 5.102, 12.18], [6.004, 2.103, 9.826], [9.319, 4.302, 10.216], [3.402, 9.629, 14.056], [2.073, 2.758, 8.346], [6.707, 5.993, 16.549], [3.183, 9.054, 21.991], [10.489, 4.123, 16.9], [8.346, 7.994, 20.155], [1.43, 7.94, 22.276], [2.396, 5.169, 19.618], [3.979, 2.361, 15.08], [4.124, 9.875, 16.579], [8.795, 10.363, 19.389], [7.134, 4.882, 19.278], [8.486, 2.582, 20.161], [6.054, 3.212, 17.432], [2.997, 3.14, 19.104], [3.299, 7.009, 19.529], [4.795, 3.042, 20.094], [10.181, 0.027, 23.379], [8.43, 4.125, 23.805], [4.929, 4.124, 23.813], [4.771, 7.622, 15.422], [8.432, 1.319, 23.754], [1.433, 9.379, 23.803], [4.47, 5.901, 18.236], [9.054, 7.772, 15.575], [0.876, 10.366, 19.362], [10.18, 9.054, 21.99], [8.429, 9.376, 23.805], [4.93, 6.567, 23.756], [3.182, 5.274, 23.381], [10.178, 1.277, 21.794], [3.183, 0.024, 23.382], [1.428, 6.568, 23.748], [2.307, 3.895, 17.307], [1.427, 1.32, 23.752], [10.097, 1.486, 19.534], [0.532, 5.242, 20.232], [1.202, 2.934, 20.125], [6.681, 0.025, 23.381], [3.183, 3.805, 21.99], [8.429, 2.689, 22.279], [6.907, 1.946, 15.208], [6.677, 3.806, 21.992], [3.182, 1.278, 21.799], [4.931, 9.375, 23.808], [6.946, 3.94, 15.757], [6.675, 6.528, 21.799], [10.243, 2.372, 17.818], [6.678, 9.056, 21.989], [6.863, 8.41, 17.854], [10.18, 6.527, 21.795], [8.429, 7.94, 22.279], [6.679, 5.274, 23.383], [7.038, 7.742, 15.456], [0.854, 3.486, 15.172], [10.142, 8.74, 19.525], [6.307, 0.794, 18.756], [6.351, 6.454, 18.503], [1.433, 4.126, 23.805], [3.182, 6.528, 21.798], [4.934, 1.318, 23.758], [3.898, 7.273, 12.213], [8.432, 6.566, 23.749], [1.065, 5.084, 13.814], [6.642, 2.96, 19.351], [10.182, 3.803, 21.99], [4.931, 7.938, 22.28], [1.432, 2.689, 22.278], [10.182, 5.274, 23.378], [10.139, 5.237, 18.617], [6.915, 9.532, 19.467], [5.126, 7.924, 19.984], [4.93, 2.687, 22.282], [6.679, 1.28, 21.798], [1.683, 10.145, 14.454], [6.976, 0.675, 13.884], [2.162, 10.012, 17.524], [7.139, 7.567, 13.603], [3.222, 6.196, 16.29], [8.808, 4.265, 15.96], [1.244, 7.472, 20.189], [10.391, 8.118, 17.741], [0.748, 6.163, 15.969], [2.708, 7.82, 17.88], [3.325, 1.521, 18.047], [8.208, 8.4, 11.93], [3.599, 3.371, 13.497], [2.324, 2.555, 15.896], [5.272, 1.218, 16.71], [6.08, 9.796, 14.969], [3.064, 4.813, 14.592], [1.668, 0.844, 15.886], [1.419, 7.075, 13.409], [0.651, 0.282, 13.176]]}, "structure_after_r2SCAN": {"cell_angstrom": [10.5, 10.5, 29.0], "elements": "O Si O Si O O O Si O O Si Si O O Si Si O Si O Si O O O O O O Si O O Si Si O Si O O O O O O O O O Si O Si Si Si Si O O O O O O O O Si Si O O O O Si Si O O Si O O O O Si O O Hf O Hf O O O O O O O Hf Hf O Hf O O O O O O O O O O O Hf O Hf O O O Hf Hf O Hf O Hf O O O O Hf O O O O O Hf Hf Hf O Hf O Hf O O O O O Hf Hf O Hf Hf Hf O Hf O Hf O Ga Ga Dy O Dy O O O O O O Dy Ga Ga Dy O O O O O", "tags": "10011010111001110001011000111001110010000001100101111000100010110011111012112111111111122212211122222221211122212221212122211111222121122221112211111111111111111111", "positions_angstrom": [[7.408, 9.944, 10.683], [8.084, 5.656, 6.615], [2.458, 1.23, 7.812], [4.526, 9.148, 15.035], [4.173, 6.154, 9.913], [4.621, 7.228, 5.52], [2.403, 3.038, 9.887], [8.967, 0.831, 7.2], [6.077, 4.512, 13.997], [5.91, 8.018, 10.488], [2.41, 1.847, 11.002], [7.81, 8.662, 6.817], [7.625, 8.585, 8.45], [8.548, 6.689, 10.698], [5.045, 6.812, 11.09], [6.6, 9.197, 9.559], [8.011, 5.58, 8.244], [2.859, 3.557, 5.782], [8.404, 7.239, 6.288], [9.186, 3.599, 11.617], [5.014, 1.647, 7.258], [1.172, 8.714, 15.538], [9.967, 4.474, 12.713], [6.356, 9.006, 6.185], [0.539, 3.223, 7.98], [4.599, 8.04, 7.984], [5.3, 1.751, 11.238], [1.722, 7.358, 10.758], [7.603, 3.561, 12.037], [5.016, 5.669, 5.934], [3.93, 6.607, 8.41], [9.919, 9.92, 11.027], [1.223, 7.386, 9.228], [6.05, 5.679, 11.613], [9.648, 1.973, 6.251], [4.716, 5.544, 7.512], [3.858, 1.115, 10.927], [10.43, 6.488, 8.968], [6.643, 5.344, 5.85], [5.637, 10.237, 8.773], [2.336, 6.854, 8.168], [2.965, 3.714, 7.394], [6.07, 1.26, 8.405], [9.629, 2.023, 11.733], [6.269, 4.338, 12.414], [10.417, 3.417, 6.461], [4.815, 8.59, 6.454], [0.075, 7.594, 15.982], [9.85, 0.458, 8.494], [1.329, 0.821, 10.355], [8.599, 10.446, 13.212], [2.304, 2.45, 12.507], [5.008, 3.28, 12.02], [3.967, 4.629, 5.187], [7.546, 1.38, 7.758], [0.984, 8.976, 9.059], [9.845, 0.516, 12.294], [3.644, 0.997, 6.669], [3.87, 9.921, 6.239], [9.304, 4.615, 6.23], [5.963, 0.954, 12.423], [1.226, 3.705, 5.479], [9.057, 5.763, 9.514], [2.403, 6.71, 12.051], [8.76, 9.914, 6.412], [3.258, 1.998, 5.423], [0.276, 10.298, 9.653], [2.277, 5.089, 12.007], [6.01, 2.101, 9.819], [9.332, 4.248, 10.139], [3.456, 9.584, 13.94], [2.073, 2.758, 8.346], [6.741, 5.942, 16.424], [3.146, 8.925, 21.8], [10.517, 4.049, 16.712], [8.313, 7.891, 19.974], [1.393, 7.811, 22.086], [2.365, 5.061, 19.437], [4.018, 2.251, 15.006], [4.138, 9.795, 16.475], [8.773, 10.265, 19.198], [7.101, 4.837, 19.139], [8.47, 2.486, 19.979], [6.042, 3.162, 17.303], [2.98, 3.047, 18.945], [3.272, 6.893, 19.333], [4.774, 2.942, 19.936], [10.144, -0.102, 23.189], [8.393, 3.995, 23.615], [4.892, 3.995, 23.622], [4.797, 7.567, 15.308], [8.395, 1.19, 23.564], [1.396, 9.249, 23.613], [4.462, 5.816, 18.052], [9.097, 7.686, 15.358], [0.841, 10.262, 19.189], [10.143, 8.925, 21.8], [8.392, 9.247, 23.615], [4.893, 6.438, 23.565], [3.145, 5.145, 23.191], [10.141, 1.148, 21.604], [3.146, -0.106, 23.192], [1.391, 6.439, 23.558], [2.318, 3.806, 17.158], [1.39, 1.191, 23.561], [10.073, 1.388, 19.327], [0.506, 5.124, 20.046], [1.175, 2.817, 19.947], [6.644, -0.104, 23.191], [3.146, 3.675, 21.8], [8.392, 2.56, 22.089], [6.944, 1.903, 15.134], [6.64, 3.676, 21.801], [3.145, 1.148, 21.609], [4.894, 9.246, 23.618], [6.964, 3.894, 15.651], [6.638, 6.399, 21.609], [10.25, 2.288, 17.631], [6.641, 8.927, 21.799], [6.847, 8.378, 17.701], [10.143, 6.398, 21.605], [8.392, 7.811, 22.089], [6.642, 5.144, 23.193], [7.07, 7.697, 15.329], [0.901, 3.389, 15.017], [10.116, 8.637, 19.336], [6.305, 0.747, 18.614], [6.338, 6.413, 18.356], [1.396, 3.997, 23.615], [3.145, 6.398, 21.607], [4.897, 1.189, 23.567], [3.95, 7.227, 12.207], [8.395, 6.436, 23.559], [1.126, 4.968, 13.636], [6.621, 2.914, 19.203], [10.145, 3.673, 21.8], [4.894, 7.808, 22.09], [1.395, 2.56, 22.087], [10.145, 5.145, 23.188], [10.117, 5.142, 18.448], [6.897, 9.485, 19.312], [5.092, 7.81, 19.823], [4.893, 2.558, 22.092], [6.642, 1.15, 21.607], [1.727, 10.055, 14.323], [7.016, 0.639, 13.811], [2.159, 9.926, 17.377], [7.081, 7.54, 13.486], [3.24, 6.155, 16.096], [8.833, 4.199, 15.801], [1.208, 7.363, 20.008], [10.357, 8.014, 17.562], [0.765, 6.067, 15.843], [2.685, 7.735, 17.718], [3.297, 1.434, 17.897], [8.228, 8.376, 11.864], [3.682, 3.262, 13.449], [2.343, 2.443, 15.784], [5.305, 1.139, 16.575], [6.116, 9.76, 14.908], [3.123, 4.723, 14.452], [1.673, 0.748, 15.751], [1.498, 6.986, 13.386], [0.689, 0.251, 13.088]]}, "notes_on_the_results": {"known_limit": "Where our DFT code holds a lanthanide's 4f shell in the core, it uses pslibrary's PAW files with an added f projector. That projector was set by agreement with VASP, so a repeat in VASP isn't wholly independent. "}, "run_times": ["melt and quench of 2 cells with the learned potential PET-MAD, 64 runs (164 atoms): 2,379 to 7,115 s each on 4 vCPUs (AMD EPYC, Intel Xeon).", "r²SCAN relaxation in our DFT code, 128 runs (164 atoms): 133 to 1,207 s each on 16 vCPUs (AMD EPYC, Intel Xeon).", "HSE06 single point in our DFT code, 4 runs (164 atoms): 446 to 975 s each on 16 vCPUs (AMD EPYC, Intel Xeon)."]}